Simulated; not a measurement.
{"formula": "NaIO4", "space_group": "I4_1/a", "property": "relaxed structure and ground state", "method": {"name": "r²SCAN0", "program": "dft", "in_general": "The crystal is relaxed with density functional theory in a plane-wave PAW code, using r²SCAN0, a hybrid of r²SCAN with a quarter of exact exchange, with spin. DFT starts from a learned potential's guess (PET-MAD or PET-OMat) where that lies near the starting structure, and from the starting structure too where the guess goes far. A few collinear magnetic orders are tried wherever a moment survives, and the relaxation keeps the starting symmetry unless such an order lowers it. All this is at 0 K, for perfectly ordered crystals, without zero-point energy, spin–orbit coupling, a Hubbard U or long-range dispersion forces. Here r²SCAN relaxes each crystal first and searches its magnetic orders. r²SCAN0 then relaxes it again on a coarser k-mesh, and its energy is corrected to the usual mesh by the change that r²SCAN shows between the two. In HSE06, where we tested it, that leaves an error of about 2 meV per atom in an insulator, and up to 20 in a metal. Where both functionals give a crystal no moments and a gap of over 0.15 eV, and r²SCAN shows that the coarser mesh displaces its structure, that is corrected in the same way."}, "values": {"volume_Å3_per_atom": 13.65, "density_g_per_cm3": 4.34, "formation_energy_eV_per_atom": -0.611, "band_gap_eV": 5.31, "least_direct_gap_eV": 5.35, "magnetic_order": "none"}, "structure": {"origin_choice": 2, "cell": {"a": 5.29, "c": 11.711}, "sites": [["Na", "4a", 0, 0.25, 0.125], ["I", "4b", 0, 0.25, 0.625], ["O", "16f", 0.1521, 0.0165, 0.7066]], "relaxed_in": "r²SCAN0", "starting_structure": "a measured one from the Crystallography Open Database", "before_relaxation": {"space_group": "I4_1/a", "origin_choice": 2, "cell": {"a": 5.337, "c": 11.947}, "sites": [["Na", "4a", 0, 0.25, 0.125], ["I", "4b", 0, 0.25, 0.625], ["O", "16f", 0.1501, 0.0159, 0.7056]]}}, "measured": ["Measured at an unlisted temperature: a = 5.337 Å and c = 11.947 Å (Kálmán and Cruickshank, Acta Crystallographica B 26, 1782, 1970; COD 2106357). The relaxed volume is 3.7% smaller. In the measured cell, the relaxed fractional coordinates put every atom within 0.02 Å of its measured place."], "notes_on_the_results": {"notes": ["Relaxed NaIO₄: space group I4_1/a, 12 atoms in the primitive cell, 13.65 Å³ per atom, 4.34 g/cm³", "Neighbours: Na has 8 O (4 at 2.51 and 4 at 2.55 Å) [NaO₈ triangular dodecahedron]. I has 4 O at 1.76 Å [IO₄ tetrahedron, angles 107 to 114°]. O has 1 I at 1.76 Å and 2 Na at 2.51 and 2.55 Å. The shortest Na–Na distance is 3.95 Å.", "Formation energy: −0.611 eV per atom, from bcc Na (space group Im-3m), solid I₂ (space group Cmce) and O₂ molecules.", "Magnetism: no moments.", "r²SCAN had relaxed the crystal to 13.94 Å³ per atom.", "Band gap (r²SCAN0): 5.31 eV, indirect, from the zone-boundary point k = (0, 0, 1) to Γ. The least direct gap is 5.35 eV, at Γ. On this structure r²SCAN's gap is 2.91 eV, and its least direct gap is 2.94 eV. Here k is in the reciprocal axes of the conventional cell."]}, "run_times": {"this_calculation": ["r²SCAN single point, 4 runs (12 atoms): from 3 s (32 k-points) to 16 s (75 k-points, spin-polarised) on 4 vCPUs, summing to 31 s.", "r²SCAN relaxation (12 atoms, 75 k-points, 6 steps): 24 s on 4 vCPUs (Intel Xeon).", "r²SCAN0 relaxation (12 atoms, 32 k-points, 5 steps): 74 s on 16 vCPUs (AMD EPYC).", "r²SCAN single point with band energies, 2 runs (12 atoms, 75 k-points): 6 s (bands at 21 k-points) and 12 s (bands at 81 k-points) on 4 vCPUs (Intel Xeon).", "r²SCAN0 single point with band energies (12 atoms, 75 k-points, bands at 2 k-points): 25 s on 16 vCPUs (AMD EPYC).", "Together these used 31 vCPU-minutes."]}}